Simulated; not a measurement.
{"formula": "ThAu2Hg", "space_group": "Fm-3m", "property": "Mössbauer parameters", "of": {"nucleus": "197Au"}, "method": {"name": "r²SCAN", "program": "dft", "known_error": "In our tests on ten salts, and no alloy, its splittings missed the measured ones by 0.4 mm/s on average, and by as much where they were small."}, "notes": ["The parameters are for atoms at rest. They are calculated with harder PAW data than usual. Velocities are for the γ ray of 77.3 keV.", "The line was fitted to shifts from −1.47 to +2.45 mm/s, so one outside that range may be further off.", "The values leave out spin–orbit coupling."], "structure": {"cell": {"a": 7.12}, "sites": [["Th", "4a", 0, 0, 0], ["Au", "8c", 0.25, 0.25, 0.25], ["Hg", "4b", 0.5, 0.5, 0.5]], "relaxed_in": "r²SCAN", "starting_structure": "a calculated one from the Alexandria database"}, "values": {"sites": {"Au": {"isomer_shift_mm_per_s": null, "quadrupole_splitting_mm_per_s": 0}}}, "ground_state": {"method": "r²SCAN", "program": "dft", "energy_above_hull_meV_per_atom": 10, "magnetic_order": "none"}, "notes_on_the_results": {"notes": ["At Au the isomer shift comes out as +6.46 mm/s.", "By Löwdin's projections, Au's d orbitals hold 9.59 electrons. These counts move charge from anions to cations, so they compare only between sites with like neighbours, and to about 0.03 electron.", "The isomer shift is against a source in Pt, from the density at the nucleus by a straight line that is fitted to the measured shifts of 12 sites. It misses those by nearly a fifth of their range, so the shift isn't given as a value.", "The remaining notes are on the crystal's structure and ground state.", "The crystal lies 10 meV per atom above another structure of this formula, one from our own calculations in space group Cmcm."]}, "run_times": {"this_property": ["r²SCAN single point with electric field gradients, 2 runs (4 atoms, 800 eV cutoff): 36 s (16×16×16 k-mesh) and 68 s (22×22×22 k-mesh) on 4 vCPUs (Intel Xeon).", "r²SCAN single point (4 atoms, 13×13×13 k-mesh): 10 s on 4 vCPUs (Intel Xeon).", "Together these used 7.6 vCPU-minutes."]}}